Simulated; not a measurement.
{"formula": "Sc4ZrCo5", "space_group": "P4/mmm", "property": "orbital make-up of the electronic states", "method": {"name": "r²SCAN, with Löwdin's projections of the states", "program": "our DFT code", "known_error": "In our tests on 61 crystals, our DFT code and VASP agreed within 0.05 eV on a centre and 1 point on a share nine times in ten, but another choice of orbitals often changes a share by 10 to 60% of itself, and typically moves a centre by 0.1 eV, or by 0.3 for an early metal's d and 0.7 for a metal's p."}, "notes": ["Our DFT code projects the states on free atoms' orbitals, made orthogonal by Löwdin's method, and our own script averages over energy, so counts and shares are approximate.", "A shell's centre is the mean energy of the middle 80% of its filled states, over all its element's atoms, and its marks are the means around their 10% and 90% points. Its count includes its share of the bonds, so a formally empty shell has one too.", "Energies are from the Fermi level, and states are counted down to −12 eV, or −17 for Sc 3d and Zr 4d. A shell may have gaps between its marks, so its centre is a mean and needn't be a level. Weight in a distant band can pull a mark far out, and the centre too.", "Densities of states are of both spins, and are converged to about 5%, except beside narrow peaks and in dips. Those at the Fermi level are averaged over about 0.1 eV, so beside a steep edge they take in its tail.", "The rest of the states lies in shells that aren't named, such as most elements' outer s, or in no orbital, as between the atoms. Most metals' empty p shells aren't projected on, so their neighbours' counts and shares take in part of that weight.", "The d shell of Sc is wide enough to take in part of the neighbours' states, so its weight in the filled states and at the Fermi level can be too high.", "The remaining notes are on the crystal's structure and ground state.", "r²SCAN puts the magnetic metals Cr, Fe and Co too low in energy beside many of their compounds, so one that has been made can seem unstable, most of all where that element is among its competing phases.", "r²SCAN can give a metal moments that are too large, or that the real one lacks, and can choose the wrong order."], "structure": {"cell": {"a": 3.157, "c": 15.773}, "sites": [["Sc", "2g", 0, 0, 0.2032], ["Sc", "2g", 0, 0, 0.401], ["Zr", "1a", 0, 0, 0], ["Co", "1d", 0.5, 0.5, 0.5], ["Co", "2h", 0.5, 0.5, 0.0976], ["Co", "2h", 0.5, 0.5, 0.3002]], "relaxed_in": "r²SCAN", "starting_structure": "a calculated one from the Alexandria database"}, "values": {"filled_shells": {"Sc 3d": {"electrons_per_atom": 2.0, "centre_eV": -1.67, "lower_mark_eV": -3.3, "upper_mark_eV": -0.5}, "Zr 4d": {"electrons_per_atom": 3.2, "centre_eV": -2.43, "lower_mark_eV": -4.0, "upper_mark_eV": -0.8}, "Co 3d": {"electrons_per_atom": 7.9, "centre_eV": -1.74, "lower_mark_eV": -2.9, "upper_mark_eV": -0.7}}, "states_at_the_fermi_level_per_eV_per_atom": 0.36, "mean_states_per_eV_per_atom_in_ranges_from_the_fermi_level": {"−1.5 to 0 eV": 1.48, "−0.3 to 0 eV": 0.39, "0 to 0.3 eV": 0.35, "0 to 1.5 eV": 0.47}, "shares_at_the_fermi_level_percent": {"Sc 3d": 30, "Co 3d": 22, "Zr 4d": 11, "the rest": 37}, "states_at_the_fermi_level_per_eV_per_atom_of_its_element": {"Sc 3d": 0.27, "Zr 4d": 0.41, "Co 3d": 0.16}}, "ground_state": {"method": "r²SCAN", "program": "our DFT code", "energy_above_hull_meV_per_atom": 9, "magnetic_order": "ferromagnetic"}, "notes_on_the_results": {"notes": ["Within 1.5 eV of the Fermi level the density of states, per eV and atom and averaged over about 0.1 eV, is highest (2.45) at the lower end of that range. Within 1.5 eV of the Fermi level it is lowest (0.33) at +0.30 eV."]}, "run_times": {"this_property": ["Our DFT code, r²SCAN single point with density of states (10 atoms, 363 k-points, 2,205-point k-mesh for the density of states, spin-polarised): 53 s on 16 vCPUs (AMD EPYC)."]}}